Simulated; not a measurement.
{"formula": "LaNiSi", "space_group": "P-6m2", "property": "relaxed structure and formation energy", "method": {"name": "r²SCAN", "program": "dft", "known_error": "On alloys and other crystals with few anions or none in our tests, it missed measured formation enthalpies by 0.05 eV per atom and volumes by 1.5% on average. Its competing phases and elements may have used any of our builds. Put on one zero, their energies agreed within 0.13 meV per atom in nine of ten, but about one magnetic run in fifty ended in another state."}, "notes": ["A learned potential took the relaxation's first steps, and DFT finished it. No distortion of lower symmetry was looked for, except any that an order of spins or orbitals brings, so the crystal may be unstable against one.", "The hull is built from a list of measured and predicted phases of these elements, in the same method. Most of those were relaxed by a learned potential and then loosely by DFT, which in a few left the potential's cell as it was.", "In our tests the cohesive energies of 22 transition metals missed by 0.4 eV per atom on average, and a compound carries its elements' errors in proportion.", "The states at the Fermi level are averaged over about 0.1 eV.", "The formation energy is relative to double hcp La, ferromagnetic fcc Ni and diamond Si."], "caution": "Some of these results are doubtful; see the notes after them.", "values": {"formation_energy_eV_per_atom": -0.725, "energy_above_hull_meV_per_atom": 35, "cohesive_energy_eV_per_atom": 5.14, "band_gap_eV": 0.0, "states_at_fermi_level_per_eV_per_atom": 0.73, "unenhanced_sommerfeld_coefficient_mJ_per_K2_per_mol_of_atoms": 1.72, "density_g_per_cm3": 6.07, "volume_Å3_per_atom": 20.59, "magnetic_order": "none", "dimensions_of_bonding": 3, "is_polar": false, "nearest_neighbours_Å": {"Ni–Si": 2.33, "La–Ni": 3.2}, "neighbours": {"La": "6 Ni at 3.20 Å, 6 Si at 3.20 Å and 6 La at 4.03 Å", "Ni": "3 Si at 2.33 Å and 6 La at 3.20 Å", "Si": "3 Ni at 2.33 Å and 6 La at 3.20 Å"}, "lowest_mixture_of_other_formulas": [{"formula": "La3Ni3Si2", "space_group": "Pnma", "share_of_atoms": 0.381, "formation_energy_eV_per_atom": -0.661, "structure_is_from": "Alexandria"}, {"formula": "La2Ni3Si2", "space_group": "P2_1/c", "share_of_atoms": 0.333, "formation_energy_eV_per_atom": -0.709}, {"formula": "La2NiSi3", "space_group": "P6/mmm", "share_of_atoms": 0.286, "formation_energy_eV_per_atom": -0.876, "structure_is_by_analogy": true}], "energy_above_that_mixture_meV_per_atom": 14}, "measured": ["Measured on LaNiSi (I41md): Sommerfeld coefficient 2.96 mJ/(K² mol of atoms) (from the normal-state heat capacity, on a polycrystal).", "Measured on LaNiSi (I41md): band gap 0 eV (a metal, no gap)."], "structure": {"cell": {"a": 4.033, "c": 4.385}, "sites": [["La", "1a", 0, 0, 0], ["Ni", "1d", "1/3", "2/3", 0.5], ["Si", "1f", "2/3", "1/3", 0.5]], "relaxed_in": "r²SCAN", "before_relaxation": {"source": "a calculated one from the Alexandria database", "space_group": "P-6m2", "cell": {"a": 4.052, "c": 4.352}, "sites": [["La", "1a", 0, 0, 0], ["Ni", "1d", "1/3", "2/3", 0.5], ["Si", "1f", "2/3", "1/3", 0.5]]}}, "notes_on_the_results": {"notes": ["The crystal lies 35 meV per atom above another structure of this formula, one from Alexandria in space group P2_13. That structure has a formation energy of −0.760 eV per atom and 20.1 Å³ per atom, and is listed with 12 atoms in its primitive cell. On its own mesh of k-points, that structure's gap is zero in r²SCAN.", "Another structure of this formula, one from the Materials Project in space group I4_1md, lies 9 meV per atom below the crystal.", "No lower state came from starting with parallel or opposed spins."]}, "run_times": {"relaxation_and_ground_state": ["The learned potential PET-OMat, first guess at the structure, which DFT may not use (3 atoms): 12 s on 4 vCPUs (Intel Xeon).", "r²SCAN single point, 10 runs: from 6 s (3 atoms, 6×6×6 k-mesh, spin-polarised) to 41 s (6 atoms, 400 k-points, spin-polarised, light settings) on 4 vCPUs (Intel Xeon), summing to 2.7 min.", "r²SCAN relaxation (3 atoms, 9×9×9 k-mesh, 5 steps): 15 s on 4 vCPUs (Intel Xeon).", "r²SCAN relaxation (3 atoms, 4,335 k-points, 4 steps): 8 s on 16 vCPUs (Intel Xeon).", "r²SCAN single point with band energies (3 atoms, 900 k-points, bands at 258 k-points): 18 s on 4 vCPUs (Intel Xeon).", "Together these used 16 vCPU-minutes."]}}